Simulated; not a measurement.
{"formula": "K2RuO3(OH)2", "space_group": "P2_12_12_1", "property": "band gap", "method": {"name": "HSE06, without phonons or spin–orbit coupling", "program": "dft", "known_error": "In our one test on a magnet of a 4d or 5d metal HSE06's gap was about 2 eV wider than the measured one, and in 44 magnetic insulators of 3d metals it missed by 0.7 eV on average."}, "notes": ["Excitations within a partly filled d shell can absorb light far below this gap.", "An atomic sphere holds only a third to three quarters of a 4d or 5d ion's spin.", "Coordinates of k are in the reciprocal axes of the conventional cell.", "The remaining notes are on the crystal's structure and ground state.", "r²SCAN can choose the wrong magnetic order, or give one to a crystal that really has none."], "caution": "The crystal's structure or ground state is in some doubt; see the notes after the results.", "structure": {"cell": {"a": 6.733, "b": 7.957, "c": 10.454}, "sites": [["K", "4a", 0.0386, 0.2395, 0.1895], ["K", "4a", 0.1328, 0.896, 0.9576], ["Ru", "4a", 0.0933, 0.4372, 0.8803], ["O", "4a", 0.0212, 0.5399, 0.0509], ["O", "4a", 0.1351, 0.238, 0.9442], ["O", "4a", 0.1453, 0.9896, 0.6778], ["O", "4a", 0.1728, 0.3431, 0.7057], ["O", "4a", 0.2024, 0.4253, 0.3705], ["H", "4a", 0.1434, 0.5736, 0.0949], ["H", "4a", 0.1514, 0.222, 0.7079]], "relaxed_in": "r²SCAN", "starting_structure": "a measured one from the Crystallography Open Database"}, "values": {"band_gap_eV": 3.04, "gap_type": "indirect, but nearly direct", "valence_top_at": "zone-boundary point k = (0.5, 0, 0)", "conduction_bottom_at": "zone-boundary point k = (0, 0, 0.5)", "least_direct_gap_eV": 3.06, "least_direct_gap_at": "Γ", "sizes_of_the_largest_moments_within_atomic_spheres_μB": {"Ru": 0.82, "O": 0.2}}, "ground_state": {"method": "r²SCAN", "program": "dft", "energy_above_hull_meV_per_atom": 0, "band_gap_eV": 1.57, "magnetic_order": "antiferromagnetic"}, "notes_on_the_results": {"notes": ["The remaining notes are on the crystal's structure and ground state.", "The ground state leaves out spin–orbit coupling, which is strong on Ru, and can change or remove the moments, and with them the order and any gap."]}, "run_times": {"this_property": ["HSE06 single point with band energies (40 atoms, 18 k-points, bands at 7 k-points, spin-polarised): 2.5 min on 32 vCPUs (AMD EPYC)."]}}